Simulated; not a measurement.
{"formula": "RbBaGaF6", "space_group": "P-31c", "property": "orbital make-up of the electronic states", "method": {"name": "r²SCAN, with Löwdin's projections of the states", "program": "our DFT code", "known_error": "In our tests on 61 crystals, our DFT code and VASP agreed within 0.05 eV on a centre and 1 point on a share nine times in ten, but another choice of orbitals often changes a share by 10 to 60% of itself, and typically moves a centre by 0.1 eV, or by 0.3 for an early metal's d and 0.7 for a metal's p."}, "notes": ["Our DFT code projects the states on free atoms' orbitals, made orthogonal by Löwdin's method, and our own script averages over energy, so counts and shares are approximate.", "A shell's centre is the mean energy of the middle 80% of its filled states, over all its element's atoms, and its marks are the means around their 10% and 90% points. Its count includes its share of the bonds, so a formally empty shell has one too.", "What a shell has below the lowest energy that is counted, as in the 2s bands of N, O and F, is left out, so its count can be short.", "Energies are from the valence-band top, and states are counted down to −12 eV, or −17 for Rb 4p, Ba 5p and Ga 4s. A shell may have gaps between its marks, so its centre is a mean and needn't be a level. Weight in a distant band can pull a mark far out, and the centre too.", "The shares of the highest filled and the lowest empty state are means over any states that are degenerate with them. Those within 0.3 eV can differ, since a flatter band nearby can outweigh that state.", "The empty d shell of Ba is projected on for the shares, and not for the counts.", "The d shell of Ba is wide enough to take in part of the neighbours' states, so its weight in the filled states can be too high.", "These states are calculated without spin–orbit coupling, which would split Ba 5p and Rb 4p.", "The remaining notes are on the crystal's structure and ground state.", "The gap of a halide in r²SCAN is typically 25 to 35% too narrow, by our tests."], "caution": "Some of these results are doubtful; see the notes after them.", "structure": {"cell": {"a": 6.44, "c": 8.575}, "sites": [["Rb", "2b", 0, 0, 0], ["Ba", "2c", "1/3", "2/3", 0.25], ["Ga", "2d", "2/3", "1/3", 0.25], ["F", "12i", 0.0846, 0.4231, 0.6282]], "relaxed_in": "r²SCAN", "starting_structure": "a calculated one from the Alexandria database"}, "values": {"filled_shells": {"Rb 4p": {"electrons_per_atom": 6.0, "centre_eV": -6.79, "lower_mark_eV": -7.0, "upper_mark_eV": -6.3}, "Ba 5p": {"electrons_per_atom": 5.9, "centre_eV": -8.9, "lower_mark_eV": -8.9, "upper_mark_eV": -8.3}, "Ga 4s": {"electrons_per_atom": 0.4, "centre_eV": -4.33, "lower_mark_eV": -4.4, "upper_mark_eV": -4.3}, "Ga 4p": {"electrons_per_atom": 0.6, "centre_eV": -2.56, "lower_mark_eV": -3.3, "upper_mark_eV": -1.9}, "F 2p": {"electrons_per_atom": 5.7, "centre_eV": -1.13, "lower_mark_eV": -3.0, "upper_mark_eV": -0.2}}, "shares_within_0.3_eV_of_the_valence_band_top_percent": {"F 2p": 99, "the rest": 1}, "shares_within_0.3_eV_of_the_conduction_band_bottom_percent": {"Ga 4s": 8, "F 2p": 4, "the rest": 88}, "shares_of_the_highest_filled_state_percent": {"F 2p": 99, "the rest": 1}, "shares_of_the_lowest_empty_state_percent": {"Ga 4s": 7, "F 2p": 3, "the rest": 90}}, "ground_state": {"method": "r²SCAN", "program": "our DFT code", "energy_above_hull_meV_per_atom": 69, "magnetic_order": "none"}, "notes_on_the_results": {"notes": ["The highest energy at which Rb 4p holds most of the states is −6.67 eV, and the next band begins 2.20 eV above that. The highest energy at which Ba 5p holds most of the states is −8.87 eV, and the next band begins 1.80 eV above that.", "The rest of the states lies in shells that aren't named, such as most elements' outer s, or in no orbital, as between the atoms. At the conduction-band bottom it is so large that the named shells are a poor description. Most metals' empty p shells aren't projected on, so their neighbours' counts and shares take in part of that weight."]}, "run_times": {"this_property": ["Our DFT code, r²SCAN single point with density of states, 2 runs (18 atoms, 75 k-points, 700-point k-mesh for the density of states): 24 to 33 s each on 16 vCPUs (Intel Xeon).", "Of these, the runs added for the analysis of the shells (methods run: r²SCAN) used 6.4 vCPU-minutes.", "Of these, the runs added for the analysis of the band edges (methods run: r²SCAN) used 8.8 vCPU-minutes.", "A calculation may also rest on runs that weren't added for it."]}}